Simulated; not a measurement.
{"formula": "K2SrP4O12", "space_group": "I-4", "property": "refractive index and optical absorption", "method": {"name": "r²SCAN by independent particles, moved to HSE06's gap, without excitons, local fields, phonons or spin–orbit coupling", "program": "dft", "known_error": "In our tests on 54 crystals with direct gaps over 1.2 eV, it missed the refractive index measured below the gap by 3% on average, while Abbe numbers were about a quarter too high, and absorption near the edge was often only half the measured."}, "notes": ["The onsets share the error of HSE06's gap. In our tests on 19 crystals other than halides to which it gave over 6 eV, HSE06 missed the measured gap, mostly an edge of absorption, by 0.65 eV on average, and was usually too narrow.", "The remaining notes are on the crystal's structure and ground state.", "The gap in r²SCAN is typically 20 to 30% too narrow, by our tests."], "structure": {"cell": {"a": 7.441, "c": 10.164}, "sites": [["K", "4e", 0, 0, 0.1737], ["Sr", "2c", 0, 0.5, 0.25], ["P", "8g", 0.1586, 0.2193, 0.5338], ["O", "8g", 0.0535, 0.8045, 0.5651], ["O", "8g", 0.1134, 0.6926, 0.0415], ["O", "8g", 0.1887, 0.7521, 0.3369]], "relaxed_in": "r²SCAN", "starting_structure": "a measured one from the Crystallography Open Database"}, "values": {"refractive_index_at_long_wavelengths": 1.55, "electronic_permittivity": 2.39, "refractive_index_at_589_nm": 1.56, "refractive_index_at_589_nm_by_polarisation": {"across c": 1.55, "along c": 1.56}, "birefringence_at_long_wavelengths": 0.011, "birefringence_at_589_nm": 0.011, "abbe_number": 83, "onset_of_direct_absorption_at_1_per_μm_eV": 8.48, "onset_above_band_gap_eV": 0.83, "onset_of_direct_absorption_at_10_per_μm_eV": 9.37, "direct_absorption_at_589_nm_per_μm": 0, "efficiency_of_an_ideal_solar_cell_0.5_μm_thick_by_direct_absorption_percent": 0.0}, "ground_state": {"method": "r²SCAN", "program": "dft", "energy_above_hull_meV_per_atom": 0, "magnetic_order": "none"}, "notes_on_the_results": {"notes": ["Every transition is moved up by 1.09 eV, which makes the least direct gap 7.70 eV, as in HSE06. The band gap in HSE06 is 7.64 eV, and without phonons nothing is absorbed between the two.", "The transition across r²SCAN's least direct gap, at Γ, is weak: its Kane energy 2|p|²/m is 0.25 eV, as a mean over polarisations (0.26 across c and 0.23 along c). That is summed over the 3 transitions within about 0.03 eV of the lowest. The first transition at that point whose mean Kane energy is 1 eV or more lies 0.82 eV higher.", "Direct absorption that is under 1 per μm, but can still matter in a thick piece, begins at the least direct gap of 7.70 eV.", "Some polarisation reaches 1 per μm at 8.34 eV, and at 8.50 eV all of them do, a spread of 0.16 eV. By axis, it is first reached at 8.50 eV across c and 8.34 eV along c.", "Up to 15 eV, the mean ε₂, smoothed, has a peak of 3.8 at 11.2 eV."]}, "run_times": {"this_property": ["HSE06 single point with band energies (19 atoms, 16 k-points, bands at 1 k-point): 21 s on 16 vCPUs (AMD EPYC).", "r²SCAN single point with independent-particle optics, 2 runs (19 atoms, 4×4×4 k-mesh): 15 s (1 k-point for the optics, 49 empty bands) and 4.8 min (73 empty bands) on 4 vCPUs (AMD EPYC).", "Together these used 26 vCPU-minutes."]}}